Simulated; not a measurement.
{"formula": "Rb2LiUSe4", "space_group": "P2/m", "property": "altermagnetism and spin splitting", "method": {"name": "r²SCAN+rVV10", "program": "dft", "known_error": "Its classing of a given order agreed with a second analysis for all 137 antiferromagnets in our tests, so it is as sure as the calculated order and structure."}, "notes": ["The values leave out spin–orbit coupling.", "The remaining notes are on the crystal's structure and ground state.", "A partly filled 5f shell has several states in r²SCAN, and a calculation can end in one that is up to 0.1 eV per atom above the lowest, with another gap and another ranking of the magnetic orders.", "The moments on uranium are the spins alone, without the orbital moment, which opposes the spin and is usually as large or larger. The real moments on uranium, and their order, may be quite different, or they may vanish.", "r²SCAN puts the filled 5f levels of uranium too high and the empty ones too low, so the real gap may be much wider than r²SCAN's.", "With spin–orbit coupling a gap in r²SCAN+rVV10 is usually too narrow, so it needn't be nearer the real one than the gap without.", "r²SCAN+rVV10 can choose the wrong magnetic order, or give one to a crystal that really has none."], "values": {"is_altermagnet": false, "largest_spin_moment_within_a_sphere_μB": 1.33}, "structure": {"cell": {"a": 7.013, "b": 4.273, "c": 8.157, "beta": 107.14}, "sites": [["Rb", "1a", 0, 0, 0], ["Rb", "1e", 0.5, 0.5, 0], ["Li", "1f", 0, 0.5, 0.5], ["U", "1g", 0.5, 0, 0.5], ["Se", "2m", 0.2504, 0, 0.6913], ["Se", "2n", 0.2746, 0.5, 0.3099]], "relaxed_in": "r²SCAN+rVV10", "starting_structure": "a calculated one from the Alexandria database"}, "ground_state": {"method": "r²SCAN+rVV10", "program": "dft", "energy_above_hull_meV_per_atom": 44, "magnetic_order": "antiferromagnetic"}, "notes_on_the_results": {"notes": ["In the calculated order, spins are opposed in all of the U–U pairs at 4.27 Å. The real crystal's pattern can be another.", "It isn't an altermagnet, since a translation takes one spin's atoms to the other's, which makes the two spins' bands the same at every k-point. None of the orders that were searched is one."]}}